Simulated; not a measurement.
{"formula": "RbCu3S2", "space_group": "C2/m", "property": "relaxed structure and formation energy", "method": {"name": "r²SCAN", "program": "dft", "known_error": "On compounds other than oxides and halides in our tests, it missed measured formation enthalpies by 0.06 eV per atom and volumes by 1.6% on average. Its competing phases and elements may have used any of our builds. Put on one zero, their energies agreed within 0.13 meV per atom in nine of ten, but about one magnetic run in fifty ended in another state."}, "notes": ["A learned potential took the relaxation's first steps, and DFT finished it. No distortion of lower symmetry was looked for, except any that an order of spins or orbitals brings, so the crystal may be unstable against one.", "The hull is built from a list of measured and predicted phases of these elements, in the same method. Most of those were relaxed by a learned potential and then loosely by DFT, which in a few left the potential's cell as it was.", "In our tests the cohesive energies of 22 transition metals missed by 0.4 eV per atom on average, and a compound carries its elements' errors in proportion.", "A label such as Cu1 counts that element's sites, in the structure's order.", "The formation energy is relative to bcc Rb, fcc Cu and orthorhombic S₈.", "A real form can lie above another if it is made at high pressure or temperature. DFT can also misrank two forms, as r²SCAN puts rutile above anatase, and hcp Co above bcc.", "r²SCAN puts Cu's and Ag's filled d levels too high, so such a compound's gap is typically 0.6 to 1.1 eV too narrow, and can close."], "structure": {"cell": {"a": 14.586, "b": 3.889, "c": 8.481, "beta": 111.84}, "sites": [["Rb", "4i", 0.1352, 0, 0.0428], ["Cu", "4i", 0.0645, 0, 0.4123], ["Cu", "4i", 0.3098, 0, 0.576], ["Cu", "4i", 0.4077, 0, 0.367], ["S", "4i", 0.1903, 0, 0.6791], ["S", "4i", 0.4749, 0, 0.75]], "relaxed_in": "r²SCAN", "before_relaxation": {"source": "a calculated one from the Materials Project", "space_group": "C2/m", "cell": {"a": 14.59, "b": 3.886, "c": 8.456, "beta": 111.76}, "sites": [["Rb", "4i", 0.135, 0, 0.0427], ["Cu", "4i", 0.0659, 0, 0.4132], ["Cu", "4i", 0.3096, 0, 0.574], ["Cu", "4i", 0.4068, 0, 0.3646], ["S", "4i", 0.1909, 0, 0.6799], ["S", "4i", 0.4746, 0, 0.7492]]}}, "values": {"formation_energy_eV_per_atom": -0.568, "energy_above_hull_meV_per_atom": 39, "cohesive_energy_eV_per_atom": 3.62, "band_gap_eV": 0.79, "gap_is_direct": false, "least_direct_gap_eV": 0.82, "density_g_per_cm3": 5.06, "volume_Å3_per_atom": 18.61, "magnetic_order": "none", "dimensions_of_bonding": 3, "is_polar": false, "nearest_neighbours_Å": {"Cu–S": 2.22, "Rb–S": 3.33}, "neighbours": {"Rb": "7 S at 3.33 to 3.46 Å", "Cu1": "3 S (1 at 2.32 and 2 at 2.33 Å) and 7 Cu at 2.62 to 2.92 Å", "Cu2": "2 S at 2.22 and 2.31 Å (122° apart) and 5 Cu (2 at 2.61, 2 at 2.65 and 1 at 2.66 Å) [2 more S at 2.91 Å]", "Cu3": "3 S (1 at 2.28 and 2 at 2.36 Å) and 6 Cu at 2.62 to 2.92 Å [1 more S at 3.02 Å]", "S1": "4 Cu (1 at 2.22, 1 at 2.32 and 2 at 2.36 Å) and 3 Rb (2 at 3.37 and 1 at 3.46 Å)", "S2": "4 Cu (1 at 2.28, 1 at 2.31 and 2 at 2.33 Å) and 4 Rb (2 at 3.33 and 2 at 3.40 Å) [SCu₄Rb₄ square antiprism]"}, "shortest_distances_of_other_pairs_Å": {"Rb–Cu": 3.6, "Rb–Rb": 3.74}, "lowest_mixture_of_other_formulas": [{"formula": "RbCu2S2", "space_group": "I4/mmm", "share_of_atoms": 0.833, "formation_energy_eV_per_atom": -0.7, "structure_is_by_analogy": true}, {"formula": "Cu", "share_of_atoms": 0.167}], "energy_above_that_mixture_meV_per_atom": 15}, "notes_on_the_results": {"notes": ["Through their 3 S, Cu1 and Cu3 each share corners with 9 Cu (Cu–S–Cu 68 to 120°). Through its 2 S, Cu2 shares corners with 6 Cu (Cu–S–Cu 70 to 120°). That count leaves out Rb.", "The crystal lies 39 meV per atom above another structure of this formula, one built by analogy with a form of CsCu₃S₂, in space group P-3m1. That structure has a formation energy of −0.607 eV per atom and 24.9 Å³ per atom, and is listed with 6 atoms in its primitive cell. On its own mesh of k-points, that structure's gap is 1.6 eV in r²SCAN.", "The relaxed crystal is itself among the listed phases, one from the Materials Project, and the Materials Project or the COD lists a sample in its space group.", "No moments survive from a start with parallel spins.", "The band gap is indirect, from the zone-boundary point k = (1, 0, −0.5) to Γ. The least direct gap lies at Γ. Here k is in the reciprocal axes of the conventional cell."]}, "run_times": {"relaxation_and_ground_state": ["r²SCAN single point, 3 runs (12 atoms): from 19 s (48 k-points, spin-polarised) to 23 s (200 k-points) on 4 vCPUs (AMD EPYC), summing to 64 s.", "r²SCAN relaxation (12 atoms, 96 k-points, 4 steps): 10 s on 16 vCPUs (AMD EPYC).", "r²SCAN single point with band energies (12 atoms, 108 k-points, bands at 179 k-points): 15 s on 16 vCPUs (AMD EPYC).", "r²SCAN single point with band energies (12 atoms, 108 k-points, bands at 21 k-points): 16 s on 4 vCPUs (AMD EPYC).", "Together these used 12 vCPU-minutes."]}}